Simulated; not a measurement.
{"formula": "SnGeS3", "space_group": "P2_1/c", "property": "band gap under pressure", "method": {"name": "r²SCAN+rVV10, from cells of slightly less and more volume with the shape and atoms relaxed, at 0 K", "program": "dft", "known_error": "In our tests of r²SCAN on nine mostly stiff crystals without moments, the gap's dE/d ln V was on average 1.0 eV from the measured one and its dE/dP 7 meV per GPa, though a soft crystal's error per GPa can be many times that."}, "notes": ["The slopes leave out spin–orbit coupling, which can change them.", "The remaining notes are on the crystal's structure and ground state.", "The gap in r²SCAN+rVV10 is typically 20 to 30% too narrow, by our tests."], "caution": "Some of these results are doubtful; see the notes after them.", "values": {"gap_slope_with_pressure_meV_per_GPa": null, "gap_slope_with_log_volume_eV": null, "least_direct_gap_slope_with_log_volume_eV": null, "hydrostatic_bulk_modulus_GPa": null}, "structure": {"cell": {"a": 7.312, "b": 10.14, "c": 6.849, "beta": 105.2}, "sites": [["Sn", "4e", 0.1234, 0.0802, 0.2743], ["Ge", "4e", 0.3177, 0.7093, 0.4966], ["S", "4e", 0.0529, 0.6769, 0.9196], ["S", "4e", 0.2225, 0.5054, 0.415], ["S", "4e", 0.4907, 0.2159, 0.6873]], "relaxed_in": "r²SCAN+rVV10", "starting_structure": "a measured one from the Crystallography Open Database"}, "ground_state": {"method": "r²SCAN+rVV10", "program": "dft", "energy_above_hull_meV_per_atom": 0, "band_gap_eV": 1.64, "band_gap_with_spin_orbit_eV": 1.64, "magnetic_order": "none"}, "notes_on_the_results": {"notes": ["Under pressure the cell's shape doesn't follow smoothly, so the numbers that follow may be far off, and don't count as results. With 2% less and more volume (steps of 0.02 in ln V), and the shape and atoms relaxed, the pressure changes by +0.38 and −0.25 GPa, which is a bulk modulus of 15.8 GPa. Each 1% of volume changes a by 0.54%, b by 0.46% and c by 0.01%, and the angles too. The r²SCAN+rVV10 gap changes by −35 meV when squeezed and by +57 meV when stretched. Those make no single slope. The squeezed side alone gives a dE/d ln V of 1.76 eV and the stretched side 2.87, and neither counts as a result. The least direct gap changes by +6 meV when squeezed and by −20 meV when stretched. Those make no single slope. The squeezed side alone gives a dE/d ln V of −0.29 eV and the stretched side −1.00, and neither counts as a result.", "The remaining notes are on the crystal's structure and ground state.", "Learned potentials relaxed some other structures of this formula and put them higher, and DFT didn't calculate them, so one may still be lower."]}, "run_times": {"this_property": ["r²SCAN+rVV10 relaxation in a fixed cell, 9 runs (20 atoms, 90 k-points): from 15 s (1 step) to 46 s (8 steps) on 16 vCPUs (AMD EPYC), summing to 5.4 min.", "r²SCAN+rVV10 single point with band energies, 3 runs (20 atoms, 20 k-points): from 8 s to 9 s (both of those: bands at 30 k-points) on 16 vCPUs (AMD EPYC), summing to 26 s.", "Together these used 93 vCPU-minutes."]}}